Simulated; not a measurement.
{"formula": "SmMnSbO", "space_group": "P4/nmm", "property": "magnetic ordering temperature, exchange couplings and magnons", "method": {"name": "r²SCAN linear response, with a classical Monte Carlo", "program": "Our DFT code and UppASD 6.0.2", "known_error": "On insulators it came within a fifth of the measured ordering temperature for 10 of 16 in our first test, but within a quarter for only 3 of 11 in a second, where it gave 0.5 to 5 times the measured one."}, "notes": ["These values belong to the calculated collinear order, which may well not be the real one, and another order would have others.", "The spins are turned slightly, with all the electrons free to relax, and the energy is mapped on E = −Σ J e·e over pairs of unit vectors, so a positive J favours parallel spins.", "The response is on a k-mesh of 216 points, with 92 empty bands and a smearing of 0.05 eV.", "The model leaves out anisotropy, which can hold a collinear order against a small gain.", "The Curie–Weiss temperature is much rougher than an ordering temperature, and can have the wrong sign where couplings compete.", "A coupling's neighbours are the number of such pairs that an atom of its first site has, on average.", "With the same couplings, quantum spins S would have mean-field and Curie–Weiss temperatures (S + 1)/S times as large as these classical ones.", "For Cr, Mn, Fe and Ni, r²SCAN's couplings are about 1.1 to 1.7 times too strong (judging by Alaei et al., arXiv:2504.15764). Classical spins order too low, which partly hides that in the temperature.", "The values leave out spin–orbit coupling.", "The remaining notes are on the crystal's structure and ground state.", "Sm is calculated as trivalent, with its 4f electrons held in the core, so their moment and levels are left out. Its PAW file is pslibrary's, regenerated with an added f projector that was set by agreement with VASP.", "Sm's empty 4f level may really lie below the conduction band, and narrow the gap.", "The ground state's values with spin–orbit coupling are our DFT code's without it, plus the changes that VASP finds in r²SCAN, since our DFT code can't add it with our PAW files that hold 4f electrons in the core.", "r²SCAN can choose the wrong magnetic order, or give one to a crystal that really has none."], "caution": "Some of these results are doubtful; see the notes after them.", "values": {"neel_temperature_without_4f_moments_K": null, "mean_field_temperature_without_4f_moments_K": null, "curie_weiss_temperature_without_4f_moments_K": -2380, "model_keeps_the_order": false, "magnon_bandwidth_meV": null, "mean_spins_with_what_they_induce_μB": {"Mn": 4.48}, "chief_couplings": [{"pair": "Mn–Mn", "distance_Å": 2.92, "neighbours": 4, "spins": "opposed", "J_meV": -96.1}, {"pair": "Mn–Mn", "distance_Å": 4.14, "neighbours": 4, "spins": "parallel", "J_meV": -61.4}, {"pair": "Mn–Mn", "distance_Å": 5.85, "neighbours": 4, "spins": "parallel", "J_meV": 6.1}, {"pair": "Mn–Mn", "distance_Å": 6.54, "neighbours": 8, "spins": "opposed", "J_meV": -2.1}, {"pair": "Mn–Mn", "distance_Å": 9.95, "neighbours": 8, "spins": "opposed", "J_meV": -0.13}]}, "structure": {"origin_choice": 2, "cell": {"a": 4.135, "c": 9.51}, "sites": [["Sm", "2c", 0.25, 0.25, 0.3866], ["Mn", "2a", 0.75, 0.25, 0], ["Sb", "2c", 0.25, 0.25, 0.8154], ["O", "2b", 0.75, 0.25, 0.5]], "relaxed_in": "r²SCAN", "starting_structure": "a calculated one from the Materials Project"}, "ground_state": {"method": "r²SCAN", "program": "our DFT code", "energy_above_hull_meV_per_atom": 0, "magnetic_order_without_4f_moments": "antiferromagnetic"}, "notes_on_the_results": {"notes": ["In this calculation it is an insulator. The 4f spins of Sm are left out, since those electrons are held in the core. So these results are for the other spins alone. In the real crystal the 4f spins couple to those, which can change the order, its temperature and its magnons, most where the other spins' own couplings are weak.", "All of one atom's couplings add up to: Mn +181 meV. In such a sum each counts as positive where it favours this order. The model fades them out between 7 and 14 Å, and each sum is of the faded ones, though the chief couplings are given whole. In the model, parallel spins lie 398 meV per spin above this order, with the structure held.", "Cooled in UppASD, the model ends in a spiral or canted state, 50 meV per spin below this order. That gain is 35.5% of the cooled state's energy. In that state the Mn–Mn pairs at 2.92 Å that are opposed in this order have a mean cosine of 0.00, and the Mn–Mn pairs at 4.14 Å that are parallel in this order have a mean cosine of −1.00.", "In a classical Monte Carlo (UppASD) the cooled state orders at 461 K, against 1090 K in mean field. Since that state isn't the collinear order that was calculated, neither of its temperatures is given as a value. Couplings from small turns may not hold so far from the calculated order, so they suggest only that turning some spins would lower it. In one direction its order has next to no stiffness, since its layers or chains are hardly coupled or since couplings cancel, and a lone layer or chain of such spins never quite orders. So the Monte Carlo's figure is only an estimate: the temperature at which the order spreads across the finite sample that was simulated, or across one of its layers. Whether and where the real crystal orders would depend on its anisotropy and on quantum fluctuations, which are left out.", "The remaining notes are on the crystal's structure and ground state.", "Without a U, the gap in r²SCAN of a compound with moments on an open d shell can be several times too narrow."]}, "run_times": {"this_property": ["Our DFT code, r²SCAN single point (8 atoms, 100 k-points, spin-polarised, light settings): 10 s on 4 vCPUs (AMD EPYC).", "Our DFT code, r²SCAN single point with exchange couplings (8 atoms, 216 k-points, spin-polarised): 1.8 min on 16 vCPUs (AMD EPYC).", "UppASD, classical Heisenberg Monte Carlo temperature scan with the model's ground state (2 spins and 142 couplings per cell, supercells of some thousands of spins): 36 s on 16 vCPUs (Intel Xeon).", "Together these used 39 vCPU-minutes."]}}